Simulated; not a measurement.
{"material": "amorphous Al₀.₆Ga₀.₄O₁.₅ on 4H-SiC", "family": "amorphous insulators on GaN and silicon carbide", "design": {"channel": "4H-SiC", "host": "Al", "guest": "Ga", "share": 0.4, "nitrogen": 0}, "what": "one cell of amorphous Al₀.₆Ga₀.₄O₁.₅", "formula": "Al30Ga20O75", "method": "Quenched from the melt with the learned potential PET-MAD, which also gave the vibrations, and relaxed with its cell in r²SCAN (our DFT code). The gap with vibrations is from one snapshot, so its difference from the gap at rest is noisy. A gap is at Γ. It passes over one filled level for every 20 anions, and up to as many empty ones that are spread over fewer than ten atoms. The optical permittivity is from r²SCAN in VASP.", "check_against_measurements": {"summary": "Barriers for holes were compared with 18 photoemission values from three groups, mostly of simple oxides on GaN. A change of insulator within one group's values was 0.63 eV off, against 1.03 eV for predicting no change, but among the metal oxides alone it was hardly better than predicting no change. Barriers for electrons failed the same check (1.6 eV off, no better than no change), and oxynitrides, the interface's own dipole and the other properties are unchecked.", "properties": {"barrier for holes": {"bar": "missed, with an error in a change of 0.63 eV, where 0.5 was allowed and predicting no change gives 1.03", "least_change_taken_as_resolved": "0.65 eV"}}, "failed": {"barrier for electrons": "an error in a change of 1.63 eV, against a bar of 0.50 and 1.60 for predicting no change"}}, "known_limit": "Against 12 measured cases on GaN and SiC, ten of this method's conduction edges were within about 0.8 eV, as often high as low. MgO's was about 3 eV too low, and that of an oxide of Al and Ti 1.5 eV too high. So a change in the barrier for electrons between insulators was no better than predicting none.", "caveats": ["By our own rule, a cell is partly crystallised if its cations' strongest Bragg peak is over half a perfect crystal's. Glassy ones have 0.15 to 0.4 of it, and some lie between.", "The hybrid's gaps of these glasses can miss those of real films by about 2 eV either way. Silica's is 9.9 eV against a measured 8.9 (Afanas'ev and Stesmans, 2000), and MgO's barriers on GaN are 2.3 eV for holes and 0.1 for electrons, against a measured 1.2 and 2.8 (Supardan and colleagues, 2019)."], "quench_ps": 13.8, "partly_crystallised": false, "density_g_cm3": 3.715, "optical_permittivity_zz": 2.908, "gap_ev": {"r2scan": 3.351, "hse06": 4.51, "dielectric_dependent_pbe0": 6.217, "dielectric_dependent_pbe0_with_vibrations": 5.812}, "cations": {"Al": {"anions_around": 4.467, "median_bond_angstrom": 1.8}, "Ga": {"anions_around": 4.2, "median_bond_angstrom": 1.868}}, "largest_force_left_ev_angstrom": 0.03, "structure_from_learned_potential": {"lattice_angstrom": [[11.486, 0.0, 0.0], [0.0, 11.486, 0.0], [0.0, 0.0, 11.486]], "sites_fractional": [["O", 0.9798, 0.835, 0.2363], ["O", 0.1689, 0.7622, 0.328], ["O", 0.4403, 0.6109, 0.9535], ["O", 0.7112, 0.9098, 0.7721], ["Al", 0.5901, 0.8279, 0.7209], ["O", 0.0661, 0.4928, 0.2042], ["Al", 0.3315, 0.9195, 0.0191], ["O", 0.8294, 0.3818, 0.8074], ["Al", 0.8684, 0.5332, 0.4794], ["O", 0.2364, 0.8146, 0.1041], ["O", 0.3176, 0.2223, 0.47], ["O", 0.3232, 0.6035, 0.7636], ["Al", 0.3337, 0.9615, 0.7803], ["O", 0.7114, 0.5351, 0.5058], ["Al", 0.5926, 0.3165, 0.0789], ["O", 0.9671, 0.188, 0.9248], ["Al", 0.364, 0.861, 0.576], ["Al", 0.1378, 0.4863, 0.0754], ["Al", 0.9768, 0.2718, 0.0474], ["Al", 0.7317, 0.316, 0.3194], ["Ga", 0.1445, 0.129, 0.7], ["Ga", 0.6086, 0.4222, 0.5484], ["Ga", 0.9102, 0.4837, 0.2041], ["Al", 0.3116, 0.5272, 0.9354], ["O", 0.7586, 0.8074, 0.0018], ["Al", 0.7037, 0.6893, 0.4951], ["Ga", 0.9787, 0.129, 0.3172], ["O", 0.9209, 0.5502, 0.9619], ["Al", 0.4579, 0.547, 0.6921], ["O", 0.0716, 0.816, 0.5122], ["O", 0.8331, 0.4385, 0.3402], ["Al", 0.7285, 0.0447, 0.8453], ["O", 0.3806, 0.0397, 0.9042], ["O", 0.6534, 0.8137, 0.5712], ["Ga", 0.6721, 0.3296, 0.7801], ["O", 0.6443, 0.0255, 0.9696], ["Ga", 0.9404, 0.2894, 0.476], ["Al", 0.5008, 0.0686, 0.99], ["O", 0.4506, 0.137, 0.2944], ["O", 0.0955, 0.2777, 0.7323], ["O", 0.8676, 0.3751, 0.0849], ["O", 0.6775, 0.2711, 0.1903], ["Ga", 0.0707, 0.8362, 0.0978], ["Al", 0.6089, 0.8593, 0.0142], ["O", 0.5296, 0.4561, 0.1277], ["O", 0.373, 0.9836, 0.4816], ["O", 0.0742, 0.5037, 0.7718], ["O", 0.1075, 0.0078, 0.8035], ["O", 0.1186, 0.0285, 0.296], ["O", 0.7041, 0.3062, 0.6089], ["O", 0.8523, 0.668, 0.5661], ["Al", 0.1443, 0.0884, 0.1556], ["Ga", 0.9419, 0.3339, 0.7058], ["O", 0.0839, 0.0423, 0.5803], ["O", 0.7143, 0.5698, 0.9904], ["O", 0.5522, 0.8071, 0.8829], ["O", 0.776, 0.782, 0.3785], ["O", 0.5854, 0.737, 0.1265], ["O", 0.4773, 0.2058, 0.0634], ["Ga", 0.7202, 0.9191, 0.4602], ["O", 0.843, 0.2165, 0.3701], ["Ga", 0.1765, 0.6, 0.6851], ["Al", 0.0956, 0.8982, 0.6549], ["Ga", 0.5707, 0.5934, 0.0481], ["O", 0.9306, 0.9049, 0.6571], ["Ga", 0.2963, 0.7529, 0.2405], ["O", 0.3701, 0.6107, 0.2834], ["O", 0.5971, 0.3376, 0.4026], ["Al", 0.9211, 0.0399, 0.5697], ["O", 0.4595, 0.5041, 0.5406], ["O", 0.6685, 0.158, 0.7625], ["O", 0.9646, 0.6217, 0.3839], ["O", 0.2473, 0.8841, 0.6696], ["O", 0.5201, 0.1636, 0.5366], ["O", 0.9178, 0.196, 0.6106], ["O", 0.0089, 0.1772, 0.1648], ["Ga", 0.5723, 0.7851, 0.2774], ["O", 0.355, 0.7308, 0.5111], ["Al", 0.8028, 0.4426, 0.9545], ["Al", 0.8376, 0.6713, 0.0243], ["Al", 0.2252, 0.2719, 0.3557], ["Ga", 0.0619, 0.8994, 0.3708], ["O", 0.4809, 0.9355, 0.0735], ["O", 0.665, 0.3455, 0.946], ["O", 0.4184, 0.8456, 0.2821], ["Al", 0.9234, 0.7502, 0.6671], ["Ga", 0.1522, 0.376, 0.8459], ["O", 0.0758, 0.2545, 0.3956], ["Al", 0.8908, 0.7244, 0.2922], ["O", 0.5794, 0.6743, 0.3906], ["O", 0.1674, 0.5915, 0.9619], ["Al", 0.3748, 0.1156, 0.5629], ["O", 0.0755, 0.991, 0.047], ["O", 0.9282, 0.0008, 0.4141], ["O", 0.305, 0.1049, 0.6955], ["Al", 0.4258, 0.7254, 0.8466], ["Ga", 0.0277, 0.6373, 0.8765], ["O", 0.9375, 0.422, 0.5625], ["Al", 0.8202, 0.8464, 0.8661], ["O", 0.9833, 0.7572, 0.9923], ["O", 0.8466, 0.6346, 0.1771], ["Ga", 0.3892, 0.4688, 0.2087], ["O", 0.1756, 0.5615, 0.5339], ["O", 0.8699, 0.9899, 0.8864], ["Ga", 0.4571, 0.9865, 0.3461], ["O", 0.0743, 0.728, 0.7238], ["Al", 0.4636, 0.2568, 0.4007], ["O", 0.2311, 0.2194, 0.2109], ["O", 0.7528, 0.0457, 0.5516], ["O", 0.5608, 0.4344, 0.72], ["Al", 0.6617, 0.1592, 0.6039], ["O", 0.5176, 0.6854, 0.7168], ["O", 0.321, 0.8343, 0.8844], ["Al", 0.0085, 0.0444, 0.9165], ["Al", 0.3671, 0.1638, 0.166], ["O", 0.2891, 0.0436, 0.1108], ["O", 0.6116, 0.9359, 0.3411], ["O", 0.364, 0.3597, 0.321], ["Ga", 0.1113, 0.6704, 0.4448], ["O", 0.8667, 0.7179, 0.8046], ["O", 0.0955, 0.3601, 0.9981], ["O", 0.4612, 0.9138, 0.6887], ["O", 0.2912, 0.4731, 0.0876], ["O", 0.3052, 0.3972, 0.8579], ["Ga", 0.433, 0.6225, 0.4357]]}, "structure_after_r2scan": {"lattice_angstrom": [[11.37, 0.249, -0.117], [0.249, 11.573, -0.036], [-0.117, -0.036, 11.57]], "sites_fractional": [["O", 0.9823, 0.8298, 0.2316], ["O", 0.1677, 0.6807, 0.2795], ["O", 0.4245, 0.6185, 0.9621], ["O", 0.7239, 0.8899, 0.7835], ["Al", 0.5932, 0.8229, 0.732], ["O", 0.0619, 0.461, 0.2103], ["Al", 0.3332, 0.9252, 0.0187], ["O", 0.8213, 0.385, 0.8111], ["Al", 0.8682, 0.5306, 0.4823], ["O", 0.2408, 0.8231, 0.1041], ["O", 0.3167, 0.2257, 0.4696], ["O", 0.3213, 0.609, 0.7612], ["Al", 0.3207, 0.9686, 0.7833], ["O", 0.7099, 0.5356, 0.5154], ["Al", 0.592, 0.3129, 0.0804], ["O", 0.9549, 0.1919, 0.9253], ["Al", 0.3725, 0.8644, 0.5791], ["Al", 0.1353, 0.4773, 0.0852], ["Al", 0.9737, 0.2779, 0.0443], ["Al", 0.7273, 0.3208, 0.3232], ["Ga", 0.1408, 0.1291, 0.7017], ["Ga", 0.6101, 0.4239, 0.5533], ["Ga", 0.9054, 0.4783, 0.2124], ["Al", 0.3031, 0.5287, 0.9463], ["O", 0.7637, 0.8028, 0.0063], ["Al", 0.7059, 0.6905, 0.5004], ["Ga", 0.9804, 0.1437, 0.3117], ["O", 0.9037, 0.5571, 0.9683], ["Al", 0.4558, 0.5512, 0.6915], ["O", 0.1053, 0.8192, 0.4661], ["O", 0.8229, 0.4438, 0.3433], ["Al", 0.734, 0.0298, 0.8436], ["O", 0.3819, 0.041, 0.9052], ["O", 0.6507, 0.8137, 0.5776], ["Ga", 0.6661, 0.3238, 0.7846], ["O", 0.6476, 0.0181, 0.9661], ["Ga", 0.9453, 0.2875, 0.4827], ["Al", 0.5034, 0.0677, 0.9903], ["O", 0.4513, 0.1384, 0.2969], ["O", 0.0873, 0.2818, 0.7341], ["O", 0.8604, 0.3794, 0.0856], ["O", 0.6778, 0.2709, 0.1947], ["Ga", 0.0751, 0.8398, 0.0922], ["Al", 0.6114, 0.8574, 0.0133], ["O", 0.5268, 0.4519, 0.1286], ["O", 0.3787, 0.9874, 0.4864], ["O", 0.0759, 0.5203, 0.7744], ["O", 0.1347, 0.0324, 0.826], ["O", 0.1226, 0.033, 0.2909], ["O", 0.7041, 0.3031, 0.6171], ["O", 0.8534, 0.6641, 0.5667], ["Al", 0.1466, 0.0939, 0.1548], ["Ga", 0.9269, 0.3258, 0.7086], ["O", 0.0821, 0.0389, 0.5837], ["O", 0.6952, 0.5646, 0.9959], ["O", 0.5509, 0.7992, 0.8884], ["O", 0.7844, 0.7871, 0.3874], ["O", 0.5905, 0.7358, 0.1285], ["O", 0.4793, 0.2037, 0.0661], ["Ga", 0.7105, 0.9151, 0.4668], ["O", 0.8452, 0.2257, 0.3734], ["Ga", 0.1761, 0.6022, 0.6777], ["Al", 0.1036, 0.8811, 0.612], ["Ga", 0.5533, 0.5935, 0.059], ["O", 0.9351, 0.8972, 0.6224], ["Ga", 0.2966, 0.7462, 0.2363], ["O", 0.4013, 0.6145, 0.2749], ["O", 0.5953, 0.3375, 0.4084], ["Al", 0.9199, 0.0402, 0.5605], ["O", 0.4618, 0.5121, 0.5402], ["O", 0.6747, 0.1494, 0.7633], ["O", 0.9644, 0.6144, 0.3864], ["O", 0.2488, 0.8895, 0.664], ["O", 0.5202, 0.1673, 0.5407], ["O", 0.9157, 0.1921, 0.611], ["O", 0.0095, 0.1864, 0.1618], ["Ga", 0.5661, 0.7863, 0.2764], ["O", 0.3579, 0.7411, 0.5011], ["Al", 0.7916, 0.4419, 0.9565], ["Al", 0.808, 0.6592, 0.0396], ["Al", 0.2247, 0.28, 0.3549], ["Ga", 0.0487, 0.9142, 0.3534], ["O", 0.4859, 0.9371, 0.0749], ["O", 0.6604, 0.3409, 0.9478], ["O", 0.4088, 0.8481, 0.2809], ["Al", 0.9258, 0.7509, 0.6604], ["Ga", 0.1478, 0.3818, 0.8425], ["O", 0.0773, 0.2569, 0.3969], ["Al", 0.8946, 0.724, 0.2973], ["O", 0.5881, 0.681, 0.3919], ["O", 0.1556, 0.5894, 0.9789], ["Al", 0.375, 0.1202, 0.5648], ["O", 0.0732, 0.9964, 0.0529], ["O", 0.9301, 0.017, 0.4041], ["O", 0.3039, 0.1103, 0.6935], ["Al", 0.4198, 0.727, 0.8471], ["Ga", 0.0167, 0.6312, 0.8879], ["O", 0.9341, 0.4179, 0.5693], ["Al", 0.8533, 0.8364, 0.8864], ["O", 0.9896, 0.7758, 0.9765], ["O", 0.8443, 0.6333, 0.1855], ["Ga", 0.3906, 0.4675, 0.2158], ["O", 0.1837, 0.5554, 0.5289], ["O", 0.884, 0.9851, 0.8809], ["Ga", 0.4482, 0.9875, 0.3457], ["O", 0.0823, 0.7373, 0.6764], ["Al", 0.4634, 0.2568, 0.4057], ["O", 0.2307, 0.2236, 0.2127], ["O", 0.752, 0.0444, 0.5475], ["O", 0.555, 0.4326, 0.7227], ["Al", 0.6633, 0.1584, 0.6071], ["O", 0.5171, 0.6846, 0.7205], ["O", 0.3165, 0.8409, 0.8852], ["Al", 0.0152, 0.0526, 0.919], ["Al", 0.3686, 0.1675, 0.1665], ["O", 0.2919, 0.05, 0.1095], ["O", 0.6045, 0.9326, 0.3434], ["O", 0.3615, 0.363, 0.3261], ["Ga", 0.1224, 0.6563, 0.4251], ["O", 0.8902, 0.7156, 0.7996], ["O", 0.0891, 0.3636, 0.9923], ["O", 0.4625, 0.9135, 0.6976], ["O", 0.2902, 0.4667, 0.0941], ["O", 0.3004, 0.4042, 0.8626], ["Ga", 0.4428, 0.6289, 0.4344]]}, "run_times": ["r²SCAN and HSE06 on the channel's crystal in our DFT code (8 atoms): 8 s on 16 vCPUs (Intel Xeon).", "melt, quench and vibrations of the glass with PET-MAD, 6 runs (125 atoms): 2,132 to 4,314 s each on 4 vCPUs (AMD EPYC).", "r²SCAN relaxation of the glass in our DFT code, 6 runs (125 atoms): 94 to 353 s each on 16 vCPUs (AMD EPYC, Intel Xeon).", "levels of the glass in our DFT code, once with HSE06 and twice with dielectric-dependent PBE0, 6 runs (125 atoms): 272 to 484 s each on 16 vCPUs (AMD EPYC, Intel Xeon).", "melt and quench of the insulator on the channel with PET-MAD, 10 runs (295 atoms): 726 to 2,389 s each on 16 vCPUs (AMD EPYC, Intel Xeon).", "r²SCAN relaxation of the stack in our DFT code, 10 runs (391 atoms): 190 to 354 s each on 16 vCPUs (Intel Xeon)."]}